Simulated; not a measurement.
{"formula": "Y3FeC4", "space_group": "Immm", "property": "altermagnetism and spin splitting", "method": {"name": "r²SCAN", "program": "dft", "known_error": "Its classing of a given order agreed with a second analysis for all 137 antiferromagnets in our tests, so it is as sure as the calculated order and structure."}, "notes": ["The remaining notes are on the crystal's structure and ground state.", "r²SCAN puts the magnetic metals Cr, Fe and Co too low in energy beside many of their compounds, so one that has been made can seem unstable, most of all where that element is among its competing phases.", "r²SCAN can give a metal moments that are too large, or that the real one lacks, and can choose the wrong order."], "values": {"is_altermagnet": false, "largest_spin_moment_within_a_sphere_μB": 2.68}, "structure": {"cell": {"a": 3.771, "b": 4.562, "c": 12.834}, "sites": [["Y", "2a", 0, 0, 0], ["Y", "4j", 0.5, 0, 0.3141], ["Fe", "2c", 0.5, 0.5, 0], ["C", "8l", 0, 0.3413, 0.3778]], "relaxed_in": "r²SCAN", "starting_structure": "a calculated one from the Alexandria database"}, "ground_state": {"method": "r²SCAN", "program": "dft", "energy_above_hull_meV_per_atom": 120, "magnetic_order": "antiferromagnetic"}, "notes_on_the_results": {"notes": ["In the calculated order, spins are parallel out to 3.77 Å, and opposed in all of the Fe–Fe pairs at 4.56 Å and in all at 5.92 Å. The real crystal's pattern can be another.", "It isn't an altermagnet, since a translation takes one spin's atoms to the other's, which makes the two spins' bands the same at every k-point. None of the orders that were searched is one."]}}